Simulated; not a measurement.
{"formula": "BiSbTe3", "space_group": "P2/m", "property": "relaxed structure and formation energy", "method": {"name": "r²SCAN+rVV10", "program": "dft", "known_error": "On layered crystals in our tests, it missed measured formation enthalpies by 0.08 eV per atom and volumes by 1.9% on average. Its competing phases and elements may have used one too. Put on one zero, their energies agreed within 0.13 meV per atom in nine of ten, but about one magnetic run in fifty ended in another state."}, "notes": ["The values with spin–orbit coupling rest on a further run, with no atom moved. All the others leave it out. In our tests on four compounds of Pb, formation energies lay 0.12 eV per atom below measured enthalpies on average without the coupling, and 0.03 below with it.", "The hull is built from a list of measured and predicted phases of these elements, in the same method. Most of those were relaxed by a learned potential and then loosely by DFT, which in a few left the potential's cell as it was.", "Without spin–orbit coupling, which lowers free atoms of Tl, Pb, Bi and Po, the cohesive energy is too high.", "A label such as Te1 counts that element's sites, in the structure's order.", "The formation energy is relative to rhombohedral Bi, rhombohedral Sb and trigonal Te.", "Its two gaps alone don't show whether spin–orbit coupling has inverted the bands.", "Without spin–orbit coupling, the gap in r²SCAN+rVV10 of a compound of Pb, Bi or Po can be far wider than the real one, as it is in PbTe and Bi₂Te₃.", "With spin–orbit coupling a gap in r²SCAN+rVV10 is usually too narrow, unless the bands are inverted, so it needn't be nearer the real one than the gap without."], "caution": "Some of these results are doubtful; see the notes after them.", "structure": {"cell": {"a": 7.521, "b": 4.338, "c": 10.715, "beta": 103.49}, "sites": [["Bi", "2m", 0.3964, 0, 0.1946], ["Sb", "2n", 0.1015, 0.5, 0.8087], ["Te", "1a", 0, 0, 0], ["Te", "1e", 0.5, 0.5, 0], ["Te", "2m", 0.207, 0, 0.6467], ["Te", "2n", 0.2762, 0.5, 0.3593]], "relaxed_in": "r²SCAN+rVV10", "before_relaxation": {"source": "an ordered model of a disordered alloy, made by putting other elements into a structure from the Materials Project or the Crystallography Open Database and relaxing it with the learned potential PET-OMat", "space_group": "P2/m", "cell": {"a": 7.653, "b": 4.41, "c": 11.43, "beta": 102.87}, "sites": [["Bi", "2m", 0.3926, 0, 0.1803], ["Sb", "2n", 0.1059, 0.5, 0.823], ["Te", "1a", 0, 0, 0], ["Te", "1e", 0.5, 0.5, 0], ["Te", "2m", 0.2144, 0, 0.6736], ["Te", "2n", 0.267, 0.5, 0.3316]]}}, "values": {"formation_energy_eV_per_atom": -0.2, "energy_above_hull_meV_per_atom": 0, "cohesive_energy_eV_per_atom": 2.77, "band_gap_eV": 0.47, "gap_is_direct": true, "least_direct_gap_eV": 0.47, "density_g_per_cm3": 6.97, "volume_Å3_per_atom": 34.0, "magnetic_order": "none", "formation_energy_with_spin_orbit_eV_per_atom": -0.157, "band_gap_with_spin_orbit_eV": 0.1, "least_direct_gap_with_spin_orbit_eV": 0.17, "dimensions_of_bonding": 2, "is_polar": false, "nearest_neighbours_Å": {"Sb–Te": 2.99, "Bi–Te": 3.06}, "neighbours": {"Bi": "6 Te at 3.06 to 3.23 Å [BiTe₆ octahedron, angles 84 to 93°]", "Sb": "6 Te at 2.99 to 3.21 Å [SbTe₆ octahedron, angles 85 to 93°]", "Te1": "4 Sb at 3.20 Å and 2 Bi at 3.21 Å", "Te2": "2 Sb at 3.21 Å and 4 Bi at 3.23 Å", "Te3": "2 Sb at 3.00 Å and 1 Bi at 3.07 Å", "Te4": "1 Sb at 2.99 Å and 2 Bi at 3.06 Å"}, "lowest_mixture_of_other_formulas": [{"formula": "BiSb3Te6", "space_group": "Cm", "share_of_atoms": 0.667, "formation_energy_eV_per_atom": -0.167, "structure_is_from": "the Materials Project"}, {"formula": "Bi2Te3", "space_group": "R-3m", "share_of_atoms": 0.333, "formation_energy_eV_per_atom": -0.268, "structure_is_from": "the Materials Project"}], "energy_above_that_mixture_meV_per_atom": 0}, "notes_on_the_results": {"notes": ["DFT reaches this structure both by itself and after a learned potential has taken the relaxation's first steps. No distortion of lower symmetry was looked for, except any that an order of spins or orbitals brings, so the crystal may be unstable against one.", "With a gap as narrow as this crystal's, r²SCAN+rVV10 can put the wrong valley lowest, as it does in Ge.", "Through its 6 Te, Bi shares edges with 3 Bi and 6 Sb, and corners with 3 Bi (Bi–Te–Bi 180°). Through its 6 Te, Sb shares edges with 6 Bi and 3 Sb, and corners with 3 Sb (Sb–Te–Sb 180°).", "The strongest bonds, judged by their lengths, form layers, and the shortest contact between those is Te–Te at 3.87 Å.", "Another structure of this formula, one from the Materials Project in space group R3m, lies 6 meV per atom above the crystal.", "No moments survive from a start with parallel spins.", "The band gap is direct, at Γ."]}, "run_times": {"relaxation_and_ground_state": ["The learned potential PET-MAD, first guess at the structure, which DFT may not use (10 atoms): 10 s on 4 vCPUs (Intel Xeon).", "r²SCAN+rVV10 single point, 3 runs (10 atoms): from 9 s (36 k-points) to 14 s (24 k-points, spin-polarised) on 4 vCPUs (AMD EPYC), summing to 36 s.", "r²SCAN+rVV10 relaxation, 4 runs (10 atoms): from 8 s (30 k-points, 7 steps) to 17 s (120 k-points, 6 steps) on 16 vCPUs (AMD EPYC), summing to 51 s.", "r²SCAN+rVV10 single point with band energies, 2 runs (10 atoms, 72 k-points): 7 s (bands at 33 k-points) and 15 s (bands at 124 k-points) on 16 vCPUs (AMD EPYC).", "r²SCAN+rVV10 single point with band energies (10 atoms, 72 k-points, bands at 11 k-points): 13 s on 4 vCPUs (AMD EPYC).", "r²SCAN+rVV10+SOC single point with band energies, 2 runs (10 atoms, 36 k-points): 12 s (bands at 11 k-points) and 26 s (with a search for the band edges over many further k-points) on 16 vCPUs (AMD EPYC).", "Together these used 34 vCPU-minutes."]}}